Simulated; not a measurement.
{"formula": "Ba2V2O7", "space_group": "P-1", "property": "electronic permittivity and Born charges", "method": {"name": "HSE06 perturbation theory, with the ions held, on the structure from r²SCAN", "program": "dft", "known_error": "In our tests of HSE06 on 19 crystals without moments, the electronic permittivity was typically 2% from the measured one, and at worst 35% too low."}, "notes": ["The indices and the reflectance, at normal incidence, hold well below the gap and above the vibrations, and the polarisability is by Clausius and Mossotti's relation. A single permittivity is a mean over directions, and the single index and the reflectance follow from the mean electronic permittivity. The principal indices are listed lowest first, and the birefringence is their spread.", "Tensors have x along a and y in the plane of a and b, and a Born tensor is that of the atom at its site's listed position, with a row for each direction of the field. An element's sites are numbered in the structure's order.", "The structure's stability wasn't tested in HSE06.", "The remaining notes are on the crystal's structure and ground state.", "In our tests on thirteen oxides of pentavalent V, the gap in r²SCAN was from 13% narrower than the measured one to 30% wider, and more often wider."], "caution": "The crystal's structure or ground state is in some doubt; see the notes after the results.", "values": {"electronic_permittivity": 3.27, "refractive_index": 1.81, "principal_refractive_indices": [1.791, 1.798, 1.84], "birefringence": 0.049, "reflectance_below_the_gap": 0.083, "electronic_polarisability_Å3_per_formula_unit": 18.6, "electronic_permittivity_tensor": [[3.24, -0.01, 0.06], [-0.01, 3.22, 0.02], [0.06, 0.02, 3.36]], "born_charges_e": [{"site": "Ba1", "mean": 2.9, "tensor": [[2.76, -0.27, -0.09], [0.02, 3.01, 0.12], [0.03, 0.18, 2.94]]}, {"site": "Ba2", "mean": 2.89, "tensor": [[2.79, 0.35, -0.1], [-0.03, 2.78, -0.02], [-0.09, -0.11, 3.09]]}, {"site": "Ba3", "mean": 2.82, "tensor": [[2.86, 0.17, 0.21], [-0.2, 2.69, -0.24], [0.31, -0.09, 2.93]]}, {"site": "Ba4", "mean": 2.85, "tensor": [[3.02, -0.03, 0.14], [0.15, 2.63, 0.13], [0.24, 0.02, 2.9]]}, {"site": "V1", "mean": 3.56, "tensor": [[3.81, 0.36, -0.12], [-0.21, 3.16, 0.44], [-0.26, -0.21, 3.7]]}, {"site": "V2", "mean": 3.53, "tensor": [[3.15, 0.04, 0.51], [-0.22, 3.74, 0.25], [-0.01, 0.26, 3.71]]}, {"site": "V3", "mean": 3.56, "tensor": [[3.21, -0.36, -0.09], [0.14, 3.68, -0.18], [0.44, 0, 3.79]]}, {"site": "V4", "mean": 3.54, "tensor": [[3.66, -0.39, 0.29], [0.34, 3.18, -0.12], [-0.01, 0.38, 3.78]]}, {"site": "O1", "mean": -1.87, "tensor": [[-2.45, -1.04, -0.46], [-0.75, -1.73, -0.22], [-0.48, -0.34, -1.42]]}, {"site": "O2", "mean": -1.8, "tensor": [[-2.52, -0.59, -0.81], [-0.6, -1.28, -0.43], [-0.8, -0.39, -1.6]]}, {"site": "O3", "mean": -1.68, "tensor": [[-1.15, 0.46, 0.32], [0.63, -2.37, -0.89], [0.42, -0.73, -1.52]]}, {"site": "O4", "mean": -2.04, "tensor": [[-1.24, -0.3, -0.16], [-0.27, -1.94, -1.64], [-0.27, -1.67, -2.95]]}, {"site": "O5", "mean": -1.79, "tensor": [[-1.9, 0.31, 0.88], [0.31, -1.09, -0.57], [0.74, -0.5, -2.4]]}, {"site": "O6", "mean": -1.82, "tensor": [[-1.98, 0.46, -0.62], [0.39, -1.52, 0.53], [-0.61, 0.66, -1.97]]}, {"site": "O7", "mean": -1.62, "tensor": [[-1.36, -0.27, 0.4], [-0.47, -1.79, 0.7], [0.6, 0.65, -1.72]]}, {"site": "O8", "mean": -2.02, "tensor": [[-1.92, 0.19, 1.55], [0.21, -1.25, -0.13], [1.68, -0.23, -2.9]]}, {"site": "O9", "mean": -1.89, "tensor": [[-1.94, -0.83, -0.59], [-0.89, -2.1, -0.58], [-0.66, -0.69, -1.64]]}, {"site": "O10", "mean": -1.91, "tensor": [[-1.91, 0.79, -0.22], [0.99, -2.37, 0.45], [-0.34, 0.44, -1.45]]}, {"site": "O11", "mean": -1.75, "tensor": [[-0.95, -0.47, 0.13], [-0.72, -2.6, 0.8], [0.22, 0.83, -1.7]]}, {"site": "O12", "mean": -1.91, "tensor": [[-2.32, 0.83, -0.67], [0.97, -1.82, 0.52], [-0.82, 0.51, -1.58]]}, {"site": "O13", "mean": -1.79, "tensor": [[-2.54, 0.89, -0.81], [0.64, -1.1, 0.23], [-0.75, 0.29, -1.72]]}, {"site": "O14", "mean": -1.75, "tensor": [[-1.07, -0.3, 0.33], [-0.44, -1.91, 0.85], [0.42, 0.74, -2.28]]}]}, "structure": {"cell": {"a": 7.337, "b": 7.343, "c": 13.572, "alpha": 80.78, "beta": 87.63, "gamma": 89.58}, "sites": [["Ba", "2i", 0.0863, 0.3308, 0.1576], ["Ba", "2i", 0.229, 0.741, 0.345], ["Ba", "2i", 0.3303, 0.2845, 0.8582], ["Ba", "2i", 0.3604, 0.8704, 0.6416], ["V", "2i", 0.1575, 0.8092, 0.0842], ["V", "2i", 0.172, 0.1962, 0.4134], ["V", "2i", 0.23, 0.4011, 0.6036], ["V", "2i", 0.433, 0.8026, 0.8942], ["O", "2i", 0.0049, 0.3233, 0.9541], ["O", "2i", 0.0078, 0.1196, 0.3478], ["O", "2i", 0.0563, 0.9517, 0.1535], ["O", "2i", 0.0911, 0.2853, 0.5249], ["O", "2i", 0.0935, 0.4419, 0.701], ["O", "2i", 0.2912, 0.6626, 0.1586], ["O", "2i", 0.2951, 0.3526, 0.3358], ["O", "2i", 0.2977, 0.9228, 0.9782], ["O", "2i", 0.2992, 0.6676, 0.8361], ["O", "2i", 0.3147, 0.0165, 0.4473], ["O", "2i", 0.3127, 0.598, 0.5393], ["O", "2i", 0.3975, 0.2603, 0.6536], ["O", "2i", 0.3973, 0.3173, 0.0477], ["O", "2i", 0.4803, 0.0331, 0.1957]], "relaxed_in": "r²SCAN", "starting_structure": "a calculated one from the Materials Project"}, "ground_state": {"method": "r²SCAN", "program": "dft", "energy_above_hull_meV_per_atom": 0, "magnetic_order": "none"}, "notes_on_the_results": {"notes": ["The remaining notes are on the crystal's structure and ground state.", "Learned potentials relaxed some other structures of this formula and put them higher, and DFT didn't calculate them, so one may still be lower."]}, "run_times": {"this_property": ["HSE06 single point (44 atoms, 4 k-points): 3.0 min on 16 vCPUs (Intel Xeon).", "HSE06 DFPT permittivity and Born charges with their ground state (44 atoms, 4 k-points): 10 min on 16 vCPUs (AMD EPYC).", "Together these used 3.6 vCPU-hours."]}}